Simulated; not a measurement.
{"formula": "YZn3As3", "space_group": "P6_3/mmc", "property": "effective masses", "method": {"name": "r²SCAN without spin–orbit coupling or phonons, as the bare bands' conductivity masses, averaged over each edge's carriers at 300 K", "program": "The DFT code and BoltzTraP2 26.3.1", "known_error": "In our tests against HSE06 with spin–orbit coupling, r²SCAN's mean masses were 8% off for the electrons of 12 semiconductors and 13% off for the holes of nine, which were mostly too light."}, "notes": ["A carrier's mass is the harmonic mean over directions.", "The distance to the next band is the least at one k-point, among the states within 0.1 eV of the edge.", "Spin–orbit coupling splits a degenerate valence top, and can make the holes' density-of-states mass lighter."], "caution": "The crystal's structure or ground state is in some doubt; see the notes after the results.", "structure": {"cell": {"a": 4.11, "c": 20.412}, "sites": [["Y", "2a", 0, 0, 0], ["Zn", "2c", "1/3", "2/3", 0.25], ["Zn", "4f", "1/3", "2/3", 0.6283], ["As", "2d", "1/3", "2/3", 0.75], ["As", "4f", "1/3", "2/3", 0.0841]], "relaxed_in": "r²SCAN", "starting_structure": "a calculated one, made by putting other elements into a structure from the Materials Project or the Crystallography Open Database and relaxing it with the learned potential PET-OMat"}, "values": {"electron_mass_mₑ": 0.51, "electron_masses_by_direction_mₑ": {"in the ab plane": 0.38, "along c": 1.7}, "electron_density_of_states_mass_mₑ": 1.8, "effective_density_of_conduction_states_at_300_K_per_cm3": 6.3e+19, "conduction_bottom_at": "M", "distance_to_the_next_conduction_band_eV": 0.0, "hole_mass_mₑ": 0.39, "hole_masses_by_direction_mₑ": {"in the ab plane": 0.32, "along c": 0.73}, "hole_density_of_states_mass_mₑ": 0.65, "effective_density_of_valence_states_at_300_K_per_cm3": 1.3e+19, "valence_top_at": "Γ", "distance_to_the_next_valence_band_eV": 0.0}, "ground_state": {"method": "r²SCAN", "program": "dft", "energy_above_hull_meV_per_atom": 0, "magnetic_order": "none"}, "notes_on_the_results": {"notes": ["Two bands meet at the valence top.", "The remaining notes are on the crystal's structure and ground state.", "Only estimates put some other structures of this formula higher, so one may still be lower. They rest partly on a stored DFT result in the DFT code's r²SCAN+rVV10, shifted by a fit to the scale of the DFT code's r²SCAN, and partly on a structure that a learned potential relaxed, and DFT didn't.", "In r²SCAN, a gap as narrow as this crystal's is often half the real one, or less."]}, "run_times": {"this_property": ["r²SCAN single point with band energies (14 atoms, 128 k-points, bands at 28 k-points): 21 s on 4 vCPUs (AMD EPYC).", "r²SCAN single point with band energies, 5 runs (14 atoms, 128 k-points): from 15 s (bands at 111 k-points) to 33 s (bands at 320 k-points) on 16 vCPUs (AMD EPYC), summing to 1.8 min.", "BoltzTraP2, band interpolation and Boltzmann transport (14 atoms, 7 bands, 496 irreducible k-points): 17 s on 4 vCPUs (AMD EPYC).", "Together these used 31 vCPU-minutes."]}}